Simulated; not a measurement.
{"series": "Core levels of the products of the adsorption of the compounds MCl4 on bare Si(111), with adatoms and rest atoms (2×2)", "what_changes": "the central atom M", "about": "These values are gathered from the members' own records, and the series may have further members that aren't given here. A pair of members is compared in the methods that have both. The methods disagree on it if two put it in opposite orders, each by more than any stated margin, and it's otherwise too close to tell if one is within that margin. Signs are counted likewise. A percentage is null where the mean size is within the margin. Agreement between methods doesn't show that they're right.", "quantities": [{"quantity": "shift of the named atom's line from the free molecule's, in eV", "methods_and_checks": ["Plane-wave PAW DFT in VASP 6.6.1, as the difference of total energies with and without a core hole, corrected on a surface for the hole's periodic images. Each functional takes the same structure, which r²SCAN+rVV10 in our DFT code relaxed, mostly from a learned potential's proposal. Each element's binding energies are tied to one measured line, so the functionals' agreement on their size shows little, and it's their changes between members that test them. The runs have a frozen core, and on our test molecules r²SCAN's 2p shifts of Al, Si, P and S were on average 6 to 7% larger than all-electron PySCF's, by up to 0.6 eV, and some metals' were off by as large a share or more. A small shift whose initial- and final-state parts nearly cancel can be off by a larger one. A member with unlike atoms of an element gives the sort that its note names. Unless the quantity names an element, that atom can be of another element from one member to the next, as the one that binds comes first. Outside metals each face has its own zero, its vacuum level, so a change of binding energy between faces includes that of their potentials, and spectra wouldn't show it as it stands. Members can differ in their site and coverage, and their own records have the known errors."], "members": [{"member": "SiCl4", "note": "2p3/2 of Si in Cl3Si, bonded to 3 Cl, and to Si of the surface; counted from free SiCl4's Si bonded to 4 Cl; its sort is unchecked against measurements", "r²SCAN": -2.92, "HSE06": -2.94, "PBEsol": -2.87}, {"member": "ZrCl4", "note": "3d5/2 of Zr in Cl3Zr, bonded to 3 Cl, and to 2 Si of the surface; counted from free ZrCl4's Zr bonded to 4 Cl; its own record has a doubt; its sort is unchecked against measurements. Its energy was slow to settle, probably as electrons drifted into a level that the hole pulls down, so every functional's value may include some or all of that transfer.", "r²SCAN": -3.65, "HSE06": -3.79, "PBEsol": -3.51}, {"member": "HfCl4", "note": "4f7/2 of Hf in Cl3Hf, bonded to 3 Cl, and to 2 Si of the surface; counted from free HfCl4's Hf bonded to 4 Cl; its own record has a doubt; its sort is unchecked against measurements. Its energy was slow to settle, probably as electrons drifted into a level that the hole pulls down, so every functional's value may include some or all of that transfer.", "r²SCAN": -3.32, "HSE06": -3.4, "PBEsol": -3.19}], "agreement": {"margin": 0.1, "all methods": {"on_each_member's_sign": {"agree": 3, "disagree": 0}, "on_each_pair's_order": {"agree": 3, "disagree": 0}}, "HSE06 against r²SCAN": {"on_each_member's_sign": {"agree": 3, "disagree": 0}, "on_each_pair's_order": {"agree": 3, "disagree": 0}, "mean_difference": -0.08, "mean_absolute_difference_as_percent_of_the_mean_size": 2.4, "mean_absolute_difference_in_changes_between_members_as_percent_of_their_mean_size": 16.4}, "PBEsol against r²SCAN": {"on_each_member's_sign": {"agree": 3, "disagree": 0}, "on_each_pair's_order": {"agree": 3, "disagree": 0}, "mean_difference": 0.107, "mean_absolute_difference_as_percent_of_the_mean_size": 3.2, "mean_absolute_difference_in_changes_between_members_as_percent_of_their_mean_size": 12.3}}}, {"quantity": "Cl 2p3/2 binding energy from the clean face's vacuum level, in eV", "methods_and_checks": ["Plane-wave PAW DFT in VASP 6.6.1, as the difference of total energies with and without a core hole, corrected on a surface for the hole's periodic images. Each functional takes the same structure, which r²SCAN+rVV10 in our DFT code relaxed, mostly from a learned potential's proposal. Each element's binding energies are tied to one measured line, so the functionals' agreement on their size shows little, and it's their changes between members that test them. The runs have a frozen core, and on our test molecules r²SCAN's 2p shifts of Al, Si, P and S were on average 6 to 7% larger than all-electron PySCF's, by up to 0.6 eV, and some metals' were off by as large a share or more. A small shift whose initial- and final-state parts nearly cancel can be off by a larger one. A member with unlike atoms of an element gives the sort that its note names. Unless the quantity names an element, that atom can be of another element from one member to the next, as the one that binds comes first. Outside metals each face has its own zero, its vacuum level, so a change of binding energy between faces includes that of their potentials, and spectra wouldn't show it as it stands. Members can differ in their site and coverage, and their own records have the known errors."], "members": [{"member": "SiCl4", "note": "2p3/2 of Cl, bonded to Si of the surface; its sort is unchecked against measurements", "r²SCAN": 203.7, "HSE06": 203.62, "PBEsol": 203.68}, {"member": "ZrCl4", "note": "2p3/2 of Cl, bonded to Si of the surface; its sort is unchecked against measurements", "r²SCAN": 203.93, "HSE06": 203.85, "PBEsol": 203.87}, {"member": "HfCl4", "note": "2p3/2 of Cl, bonded to Si of the surface; its sort is unchecked against measurements", "r²SCAN": 203.93, "HSE06": 203.85, "PBEsol": 203.88}], "agreement": {"margin": 0.1, "all methods": {"on_each_member's_sign": {"agree": 3, "disagree": 0}, "on_each_pair's_order": {"agree": 2, "disagree": 0, "too_close_to_tell": 1}}, "HSE06 against r²SCAN": {"on_each_member's_sign": {"agree": 3, "disagree": 0}, "on_each_pair's_order": {"agree": 2, "disagree": 0, "too_close_to_tell": 1}, "mean_difference": -0.08, "mean_absolute_difference_as_percent_of_the_mean_size": 0.0, "mean_absolute_difference_in_changes_between_members_as_percent_of_their_mean_size": 0.0}, "PBEsol against r²SCAN": {"on_each_member's_sign": {"agree": 3, "disagree": 0}, "on_each_pair's_order": {"agree": 2, "disagree": 0, "too_close_to_tell": 1}, "mean_difference": -0.0433, "mean_absolute_difference_as_percent_of_the_mean_size": 0.0, "mean_absolute_difference_in_changes_between_members_as_percent_of_their_mean_size": 17.4}}}, {"quantity": "shift from the substrate's own line, of a surface atom that the species has changed, in eV", "methods_and_checks": ["Plane-wave PAW DFT in VASP 6.6.1, as the difference of total energies with and without a core hole, corrected on a surface for the hole's periodic images. Each functional takes the same structure, which r²SCAN+rVV10 in our DFT code relaxed, mostly from a learned potential's proposal. Each element's binding energies are tied to one measured line, so the functionals' agreement on their size shows little, and it's their changes between members that test them. The runs have a frozen core, and on our test molecules r²SCAN's 2p shifts of Al, Si, P and S were on average 6 to 7% larger than all-electron PySCF's, by up to 0.6 eV, and some metals' were off by as large a share or more. A small shift whose initial- and final-state parts nearly cancel can be off by a larger one. A member with unlike atoms of an element gives the sort that its note names. Unless the quantity names an element, that atom can be of another element from one member to the next, as the one that binds comes first. Outside metals each face has its own zero, its vacuum level, so a change of binding energy between faces includes that of their potentials, and spectra wouldn't show it as it stands. Members can differ in their site and coverage, and their own records have the known errors."], "members": [{"member": "SiCl4", "note": "2p3/2 of surface Si bonded to 3 Si, and to Cl of the species; its sort is unchecked against measurements", "r²SCAN": 1.02, "HSE06": 1.04, "PBEsol": 0.9}, {"member": "ZrCl4", "note": "2p3/2 of surface Si bonded to 3 Si, and to Cl of the species; its sort is unchecked against measurements", "r²SCAN": 0.92, "HSE06": 0.95, "PBEsol": 0.82}, {"member": "HfCl4", "note": "2p3/2 of surface Si bonded to 3 Si, and to Cl of the species; its sort is unchecked against measurements", "r²SCAN": 0.93, "HSE06": 0.95, "PBEsol": 0.82}], "agreement": {"margin": 0.1, "all methods": {"on_each_member's_sign": {"agree": 3, "disagree": 0}, "on_each_pair's_order": {"agree": 0, "disagree": 0, "too_close_to_tell": 3}}, "HSE06 against r²SCAN": {"on_each_member's_sign": {"agree": 3, "disagree": 0}, "on_each_pair's_order": {"agree": 0, "disagree": 0, "too_close_to_tell": 3}, "mean_difference": 0.0233, "mean_absolute_difference_as_percent_of_the_mean_size": 2.4, "mean_absolute_difference_in_changes_between_members_as_percent_of_their_mean_size": null}, "PBEsol against r²SCAN": {"on_each_member's_sign": {"agree": 3, "disagree": 0}, "on_each_pair's_order": {"agree": 0, "disagree": 0, "too_close_to_tell": 3}, "mean_difference": -0.11, "mean_absolute_difference_as_percent_of_the_mean_size": 11.5, "mean_absolute_difference_in_changes_between_members_as_percent_of_their_mean_size": null}}}]}